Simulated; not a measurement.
{"formula": "TaS3", "space_group": "P2_1/m", "property": "optical response and colour of a metal", "method": {"name": "r²SCAN+rVV10", "program": "dft", "known_error": "In our tests on 21 metals, its reflectance near 633 nm missed the measured one by 4 percentage points in the median, but by 19 to 28 in copper, TiN and AuAl₂, and in an earlier test by 38 in VN."}, "notes": ["The spectrum is that of independent particles, without local fields or spin–orbit coupling. The free electrons' damping isn't calculated, but taken as 0.1 eV. The transitions between bands are smeared by 0.1 eV, and their lifetimes, which would smooth peaks and dips, are left out.", "Local fields would change ε most for light polarised perpendicular to its layers.", "The lowest plasmon is taken as the first energy at which ε₁ rises through zero with an ε₂ under 2, or under 5 if that zero is sharp. The strongest peak of energy loss can lie far higher.", "The remaining notes are on the crystal's structure and ground state.", "A crystal with this formula and space group has been made, but this one began from another, predicted structure, and needn't have the same arrangement of atoms."], "structure": {"cell": {"a": 4.934, "b": 3.342, "c": 8.842, "beta": 97.86}, "sites": [["Ta", "2e", 0.2087, 0.25, 0.3314], ["S", "2e", 0.0757, 0.25, 0.8271], ["S", "2e", 0.585, 0.25, 0.8277], ["S", "2e", 0.7387, 0.25, 0.4538]], "relaxed_in": "r²SCAN+rVV10", "starting_structure": "a calculated one from the Alexandria database"}, "values": {"unscreened_plasma_energy_of_free_electrons_eV": 5.19, "least_unscreened_plasma_energy_over_polarisations_eV": 1.28, "polarisation_of_plasmon_and_onset": "in the direction in which the crystal conducts best", "lowest_plasmon_eV": 2.93, "interband_onset_eV": null, "width_of_clear_window_above_plasmon_eV": 0.0, "reflectance_percent": {"450 nm": 31, "550 nm": 41, "633 nm": 43, "650 nm": 44}, "permittivity_at_633_nm": {"ε1": 2.6, "ε2": 5.4}, "dip_in_reflectance": {"wavelength_nm": 400, "reflectance_percent": 24}, "interband_ε2": {"0.5 eV": 13, "0.75 eV": 4.2, "1 eV": 2.1, "1.25 eV": 2.3, "1.5 eV": 3.8, "2 eV": 5.1, "3 eV": 3.3, "5 eV": 14}, "colour_CIELAB": {"L*": 70, "a*": 0, "b*": 12, "C*": 12}, "sunlight_absorbed_by_an_opaque_piece_percent": 56, "daylight_through_a_10_nm_film_percent": 48, "width_of_hyperbolic_range_eV": 1.39, "absorption_of_a_small_sphere_in_water_um2_per_um3": {"400 to 700 nm": 17, "700 to 1350 nm": 3.2}, "mean_interband_ε2_from_800_to_2500_nm": 4.1}, "ground_state": {"method": "r²SCAN+rVV10", "program": "dft", "energy_above_hull_meV_per_atom": 46, "magnetic_order": "none"}, "notes_on_the_results": {"notes": ["A reflectance is a flat surface's at normal incidence, and the colour is that of its mirror reflection in daylight. They and ε are means over polarisations. The film is free-standing, and the sunlight is AM1.5G. The sphere is far smaller than the wavelength, and a value for a range is a mean over photon energy. The dip is the lowest clear local minimum from 390 to 750 nm, and its place is only rough.", "The crystal is so anisotropic that the film is calculated from the whole tensor of ε, and not from its mean. The film's value is the daylight that passes through flat grains which are much wider than the wavelength, averaged over all their orientations, for unpolarised light that falls face on. A single crystal 10 nm thick would pass 38 to 56%, depending on its orientation. A film whose grains are far smaller than its thickness would pass 48%, by Bruggeman's effective medium. We haven't tested either model of the grains against a measured film, and grains of a size between them can give a value outside both.", "The free electrons' plasma energy is 5.19 eV (8.3 along a, 3.3 along b and 1.3 perpendicular to the ab plane). The plasmon is given for light polarised in the direction in which the crystal conducts best. With the transitions between bands, the lowest plasmon lies at 2.93 eV, where that polarisation's ε₁ rises through zero and ε₂, with the free electrons' part, is 3.5. With such a loss a zero counts only if its width is under a fifth of its energy, and this one's width is 0.51 eV.", "Up to 8 eV, the mean ε₂ of the transitions between bands has local peaks of 5.6 at 1.8 eV and 14 at 4.9 eV. For light polarised in the direction in which the crystal conducts best, the ε₂ of the transitions between bands is already over 1 at 0.3 eV, the lowest energy that is looked at, so no onset is given. It is over 1 at the plasmon, so no clear window, in which it would stay under 1, opens there.", "At 633 nm, by axis, ε is −10 + 7.5i along a, 9.1 + 2.8i perpendicular to the ab plane and 9.2 + 6.0i along b. Depending on the polarisation, the reflectance runs from 27 to 73%, a contrast of 46 points.", "Between 0.5 and 5 eV, a small sphere of it in water absorbs with its most prominent peak at 2.75 eV, where its cross-section for each volume is 24 μm² per μm³ and ε is −1.8 + 4.6i for the polarisation that absorbs most. The sphere's plasmon needs ε₁ near −3.5 and a small ε₂.", "From 0.87 eV to 2.26 eV the crystal is hyperbolic: ε₁ is negative for one polarisation and positive for another, and in both larger in size than ε₂. The loss matters least at 1.27 eV, where ε is −34 + 7.3i along a and 7.9 + 1.7i perpendicular to the ab plane. Its lower end is set by the positive ε₁, and just beyond it ε is 3.1 + 3.3i perpendicular to the ab plane. Its upper end is set by the negative ε₁, and just beyond it ε is −5.9 + 5.9i along a.", "The remaining notes are on the crystal's structure and ground state.", "The crystal lies 46 meV per atom above another structure of this formula, a measured one (COD 4514335) in space group P2_1/m too but with its atoms arranged differently."]}, "run_times": {"this_property": ["r²SCAN+rVV10 single point with independent-particle optics (8 atoms, 440 k-points, 220-point k-mesh for the optics, 86 bands, k·p interpolation between the k-points): 25 s on 16 vCPUs (AMD EPYC)."]}}